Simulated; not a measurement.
{"formula": "Ca2Pb3SnTe6", "space_group": "C2/m", "property": "orbital make-up of the electronic states", "method": {"name": "r²SCAN+rVV10, with Löwdin's projections of the states", "program": "our DFT code", "known_error": "In our tests on 61 crystals, our DFT code and VASP agreed within 0.05 eV on a centre and 1 point on a share nine times in ten, but another choice of orbitals often changes a share by 10 to 60% of itself, and typically moves a centre by 0.1 eV, or by 0.3 for an early metal's d and 0.7 for a metal's p."}, "notes": ["Our DFT code projects the states on free atoms' orbitals, made orthogonal by Löwdin's method, and our own script averages over energy, so counts and shares are approximate.", "A shell's centre is the mean energy of the middle 80% of its filled states, over all its element's atoms, and its marks are the means around their 10% and 90% points. Its count includes its share of the bonds, so a formally empty shell has one too.", "Energies are from the valence-band top, and states are counted down to −17 eV. A shell may have gaps between its marks, so its centre is a mean and needn't be a level. Weight in a distant band can pull a mark far out, and the centre too.", "The shares of the highest filled and the lowest empty state are means over any states that are degenerate with them. Those within 0.3 eV can differ, since a flatter band nearby can outweigh that state.", "The rest of the states lies in shells that aren't named, such as most elements' outer s, or in no orbital, as between the atoms. Most metals' empty p shells aren't projected on, so their neighbours' counts and shares take in part of that weight.", "The empty d shell of Ca is projected on for the shares, and not for the counts.", "The d shell of Ca is wide enough to take in part of the neighbours' states, so its weight in the filled states can be too high.", "These states are calculated without spin–orbit coupling, which would split Pb 6p, Sn 5p and Te 5p, and could mix or swap the make-up of the band edges.", "The remaining notes are on the crystal's structure and ground state.", "The ground state's two gaps alone don't show whether spin–orbit coupling has inverted the bands.", "Without spin–orbit coupling, the gap in r²SCAN+rVV10 of a compound of Pb, Bi or Po can be far wider than the real one, as it is in PbTe and Bi₂Te₃.", "With spin–orbit coupling a gap in r²SCAN+rVV10 is usually too narrow, unless the bands are inverted, so it needn't be nearer the real one than the gap without."], "structure": {"cell": {"a": 19.834, "b": 4.537, "c": 9.111, "beta": 103.45}, "sites": [["Ca", "4i", 0.333, 0, 0.1656], ["Pb", "2a", 0, 0, 0], ["Pb", "4i", 0.333, 0, 0.6658], ["Sn", "2c", 0, 0, 0.5], ["Te", "4i", 0.1645, 0, 0.5885], ["Te", "4i", 0.1683, 0, 0.0796], ["Te", "4i", 0.498, 0, 0.2545]], "relaxed_in": "r²SCAN+rVV10", "starting_structure": "a calculated one from the Alexandria database"}, "values": {"filled_shells": {"Pb 6s": {"electrons_per_atom": 2.0, "centre_eV": -7.79, "lower_mark_eV": -10.3, "upper_mark_eV": -2.2}, "Pb 6p": {"electrons_per_atom": 1.8, "centre_eV": null, "lower_mark_eV": null, "upper_mark_eV": -1.6}, "Sn 5s": {"electrons_per_atom": 1.9, "centre_eV": -5.97, "lower_mark_eV": -9.3, "upper_mark_eV": -0.7}, "Sn 5p": {"electrons_per_atom": 1.9, "centre_eV": null, "lower_mark_eV": null, "upper_mark_eV": -1.6}, "Te 5s": {"electrons_per_atom": 1.8, "centre_eV": -10.95, "lower_mark_eV": -11.7, "upper_mark_eV": -8.5}, "Te 5p": {"electrons_per_atom": 4.7, "centre_eV": -2.28, "lower_mark_eV": -4.6, "upper_mark_eV": -1.0}}, "shares_within_0.3_eV_of_the_valence_band_top_percent": {"Te 5p": 61, "Sn 5s": 19, "Pb 6p": 6, "Pb 6s": 5, "Ca 3d": 5, "Sn 5p": 1, "Te 5s": 1, "the rest": 2}, "shares_within_0.3_eV_of_the_conduction_band_bottom_percent": {"Pb 6p": 40, "Sn 5p": 35, "Te 5s": 12, "Te 5p": 6, "Ca 3d": 1, "the rest": 5}, "shares_of_the_highest_filled_state_percent": {"Te 5p": 64, "Sn 5s": 22, "Pb 6s": 5, "Ca 3d": 4, "Pb 6p": 2, "Te 5s": 1, "the rest": 2}, "shares_of_the_lowest_empty_state_percent": {"Pb 6p": 37, "Sn 5p": 37, "Te 5s": 17, "Te 5p": 3, "Ca 3d": 1, "the rest": 5}}, "ground_state": {"method": "r²SCAN+rVV10", "program": "our DFT code", "energy_above_hull_meV_per_atom": 19, "magnetic_order": "none"}, "notes_on_the_results": {"notes": ["Part of Pb 6p lies far down, among the s bands, which pull its lower mark down to −10.6 eV, and can pull its centre too, which comes out at −3.74 eV, so neither is given as a value.", "Part of Sn 5p lies far down, among the s bands, which pull its lower mark down to −10.5 eV, and can pull its centre too, which comes out at −3.72 eV, so neither is given as a value."]}, "run_times": {"this_property": ["Our DFT code, r²SCAN+rVV10 single point with density of states, 2 runs (12 atoms, 108 k-points, 1,183-point k-mesh for the density of states): 62 s to 3.1 min each on 16 vCPUs.", "Of these, the runs added for the analysis of the shells (methods run: r²SCAN+rVV10) used 50 vCPU-minutes.", "Of these, the runs added for the analysis of the band edges (methods run: r²SCAN+rVV10) used 17 vCPU-minutes.", "A calculation may also rest on runs that weren't added for it."]}}